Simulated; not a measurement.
{"formula": "Ni2Cu2Ga", "space_group": "C2/m", "property": "orbital make-up of the electronic states", "method": {"name": "r²SCAN, with Löwdin's projections of the states", "program": "our DFT code", "known_error": "In our tests on 61 crystals, our DFT code and VASP agreed within 0.05 eV on a centre and 1 point on a share nine times in ten, but another choice of orbitals often changes a share by 10 to 60% of itself, and typically moves a centre by 0.1 eV, or by 0.3 for an early metal's d and 0.7 for a metal's p."}, "notes": ["Our DFT code projects the states on free atoms' orbitals, made orthogonal by Löwdin's method, and our own script averages over energy, so counts and shares are approximate.", "A shell's centre is the mean energy of the middle 80% of its filled states, over all its element's atoms, and its marks are the means around their 10% and 90% points. Its count includes its share of the bonds, so a formally empty shell has one too.", "Energies are from the Fermi level, and states are counted down to −12 eV, or −17 for Ga 4s and Ga 4p. A shell may have gaps between its marks, so its centre is a mean and needn't be a level. Weight in a distant band can pull a mark far out, and the centre too.", "Densities of states are of both spins, and are converged to about 5%, except beside narrow peaks and in dips. Those at the Fermi level are averaged over about 0.1 eV, so beside a steep edge they take in its tail.", "The rest of the states lies in shells that aren't named, such as most elements' outer s, or in no orbital, as between the atoms. Most metals' empty p shells aren't projected on, so their neighbours' counts and shares take in part of that weight."], "structure": {"cell": {"a": 7.767, "b": 3.623, "c": 5.476, "beta": 132.28}, "sites": [["Ni", "4i", 0.4005, 0, 0.1969], ["Cu", "4i", 0.1946, 0, 0.5968], ["Ga", "2a", 0, 0, 0]], "relaxed_in": "r²SCAN", "starting_structure": "a calculated one from the Alexandria database"}, "values": {"filled_shells": {"Ni 3d": {"electrons_per_atom": 8.9, "centre_eV": -1.67, "lower_mark_eV": -3.7, "upper_mark_eV": -0.6}, "Cu 3d": {"electrons_per_atom": 9.7, "centre_eV": -3.32, "lower_mark_eV": -4.6, "upper_mark_eV": -1.7}, "Ga 4s": {"electrons_per_atom": 1.3, "centre_eV": -7.69, "lower_mark_eV": -9.9, "upper_mark_eV": -2.8}, "Ga 4p": {"electrons_per_atom": 2.7, "centre_eV": -4.26, "lower_mark_eV": -7.1, "upper_mark_eV": -1.3}}, "states_at_the_fermi_level_per_eV_per_atom": 0.53, "mean_states_per_eV_per_atom_in_ranges_from_the_fermi_level": {"−1.5 to 0 eV": 1.45, "−0.3 to 0 eV": 0.65, "0 to 0.3 eV": 0.47, "0 to 1.5 eV": 0.35}, "shares_at_the_fermi_level_percent": {"Ni 3d": 58, "Ga 4p": 13, "Cu 3d": 10, "Ga 4s": 3, "the rest": 16}, "states_at_the_fermi_level_per_eV_per_atom_of_its_element": {"Ni 3d": 0.76, "Cu 3d": 0.13, "Ga 4s": 0.089, "Ga 4p": 0.33}}, "ground_state": {"method": "r²SCAN", "program": "our DFT code", "energy_above_hull_meV_per_atom": 75, "magnetic_order": "none"}, "notes_on_the_results": {"notes": ["Within 1.5 eV of the Fermi level the density of states, per eV and atom and averaged over about 0.1 eV, is highest (2.55) at −1.00 eV. It stays above half of that from −2.08 to −0.63 eV, which reaches beyond those 1.5 eV. Within 1.5 eV of the Fermi level it is lowest (0.24) at the upper end of that range."]}, "run_times": {"this_property": ["Our DFT code, r²SCAN single point with density of states (5 atoms, 12×12×12 k-mesh, 21×21×21 k-mesh for the density of states): 41 s on 16 vCPUs (Intel Xeon)."]}}